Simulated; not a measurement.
{"formula": "ScRh2Si", "space_group": "I4/mmm", "property": "plasma frequency and Fermi velocity", "method": {"name": "r²SCAN", "program": "The DFT code and BoltzTraP2 26.3.1", "known_error": "In our tests on 28 metals, its plasma frequencies missed the measured ones by 13% in the median and were mostly too high, most of all in the magnets Fe and FeSn, at 1.7 and 2.6 times the measured."}, "notes": ["BoltzTraP2 interpolated the bands from 330 irreducible k-points. The sums over the Fermi surface are at 300 K, without spin–orbit coupling. The plasma frequency is Drude's, unscreened. All electrons are taken to have one mean free path λ, which isn't calculated. Correlations that make electrons heavier are left out."], "caution": "Some of these results are doubtful; see the notes after them.", "structure": {"cell": {"a": 4.148, "c": 6.659}, "sites": [["Sc", "2a", 0, 0, 0], ["Rh", "4d", 0, 0.5, 0.25], ["Si", "2b", 0, 0, 0.5]], "relaxed_in": "r²SCAN", "starting_structure": "a calculated one from the Alexandria database"}, "values": {"plasma_frequency_eV": 4.9, "rms_fermi_velocity_1e5_m_per_s": 7.01, "resistivity_times_mean_free_path_1e-16_ohm_m2": 14.7, "lowest_plasma_frequency_eV": 2.13, "highest_plasma_frequency_eV": 7.94, "resistivity_times_mean_free_path_along_best_axis_1e-16_ohm_m2": 5.79, "resistivity_times_mean_free_path_along_worst_axis_1e-16_ohm_m2": 62.1}, "ground_state": {"method": "r²SCAN", "program": "dft", "energy_above_hull_meV_per_atom": 69, "magnetic_order": "none"}, "notes_on_the_results": {"notes": ["The plasma frequency is 2.13 eV in the ab plane and 7.94 along c, with a root mean square of 4.90. On their own k-mesh, these sums have 0.27 states per eV and atom at the Fermi level.", "The resistivity times λ is 62.1 × 10⁻¹⁶ Ω m² in the ab plane and 5.79 along c, with a harmonic mean of 14.7.", "Its free electrons move almost only along one direction. Such a metal often opens a gap by a Peierls distortion, which needs a larger cell or less symmetry than the relaxation allows.", "The remaining notes are on the crystal's structure and ground state.", "Another structure of this formula, one from OQMD in space group Cmcm, lies 27 meV per atom below the crystal."]}, "run_times": {"this_property": ["r²SCAN single point with band energies, 3 runs (4 atoms, 800 k-points): from 14 s (bands at 126 k-points) to 19 s (bands at 330 k-points) on 4 vCPUs (Intel Xeon), summing to 50 s.", "BoltzTraP2, band interpolation and Boltzmann transport, 2 runs (4 atoms, 4 bands): 6 s (330 irreducible k-points) and 7 s (126 irreducible k-points) on 4 vCPUs (AMD EPYC).", "Together these used 4.2 vCPU-minutes."]}}